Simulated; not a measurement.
{"subject": "A step of wet etching: the Si–O bond of Si(OSiH₃)F₂–OSiH₃, attacked in water by H₃PO₄ with H₃O⁺, with 3 further water molecules", "context": "The cluster is a free molecule that stands for one site of SiO₂, with no lattice to hold it. The etchant is met in hot phosphoric acid. Clusters and etchants are crossed systematically, so this needn't be a workable etch, and one step's rate isn't a film's etch rate.", "cluster_smiles": "F[Si:1](F)(O[SiH3])[O:2][SiH3]", "etchant_smiles": "[OH:3]P(O)(O)=O.[OH3+]", "numbered_atoms": "1 is the centre, 2 leaves it, and 3 or an atom like it attacks. Protons on N, O, S and halogens are free to move, so the names are of the starting forms.", "total_charge": 1, "method": {"search": "A learned potential (OrbMol-v2), with a correction for the solvent that we fitted to DFT, searched at random for the complexes, intermediates and saddles, with protons passing directly or by way of the other molecules. It kept only paths on which the named etchant breaks the named bond, though a water may bind the centre too, and which leave the cluster's other bonds whole. So an attack by another of the molecules, on another bond or on a capping group may be faster. Most of that search ran on a quicker network that we taught to copy the potential, which then refined the lowest. All structures are closed shells, so no path by way of radicals, or of the solid's own electrons and holes, was searched.", "structures_and_vibrations": "B3LYP-D4 in PySCF, in a C-PCM continuum of water with SMD's radii (but at least 2 Å for metals), then converged the lowest candidates, followed each saddle downhill to both its ends by relaxations in short steps, and gave the vibrations, by differences of its forces. Its basis is def2-SVP on H to F, and def2-TZVP on heavier atoms without the main groups' f functions, with diffuse functions on N, chalcogens and halogens. Every structure, vibration and energy here is from DFT or beyond. ", "energies": "Final energies are single points by PySCF, in the def2-TZVPD basis with density fitting, in SMD's continuum of water at 25 °C, with SMD18's radii for Br and I and at least 2 Å for each metal. Elements past Kr have def2's scalar-relativistic core potentials, and there is no other relativity, no spin–orbit coupling and no counterpoise correction. The second continuum is C-PCM, with 1.2 times the van der Waals radii (1.32 Å for H, and at least 2.4 Å for metals) and no surface tensions. The values in a vacuum are on the same structures. There most ions with two or more negative charges don't bind their last electrons, which only the basis holds in. CCSD(T) is a composite estimate of its basis limit in a vacuum, with ωB97M-V's solvation energy added: Hartree–Fock in quadruple zeta, MP2's correlation extrapolated from triple and quadruple zeta (both by PySCF), and Psi4's DLPNO-CCSD(T) less its local MP2 in triple zeta, with its normal cut-offs, but for a tight one on pairs and looser ones on triples. The bases are jun-cc-pV(n+d)Z for H, B to F and Al to Cl, cc-pwCVnZ for the d block, and aug-cc-pwCVnZ less its highest diffuse shell for the heavier p block, with core potentials from Cu on. The d block's outer cores and the heavier p block's d shells are correlated, and other cores are frozen. On 14 small reactions of ours, the local approximation was 0.014 eV (0.6% of their mean size) from canonical CCSD(T) on average, and at most 0.04 eV (3%), and bound every complex a little too weakly. ωB97M-V was repeated in def2-QZVPPD, as a check of the basis. Psi4 repeated ωB97M-V as a second code, with PCMSolver's IEF-PCM on the same spheres, in the median of five tilings. It began from PySCF's orbitals in a small basis, and took from PySCF SMD's surface tensions and any core potentials' integrals.", "charges_and_bond_orders": "Charges, Wiberg's bond orders (both in intrinsic atomic orbitals) and frontier levels are ωB97M-V's in SMD. Atoms are numbered by their lines in that point's own structure, and angles are in degrees.", "free_energies": "A free energy adds to each method's energy the zero-point and thermal terms of a rigid rotor and harmonic oscillator, with Grimme's free-rotor entropy for soft modes, at 1 mol/L. Each state is the lowest arrangement that was found for it, with no symmetry number or entropy of conformers, so values are for one bond. Changes of conformer and of hydrogen bonds, the moves of protons away from an intermediate's centre or within the reactants' and products' complexes, and a metal's uptake of water are all taken to be fast.", "barriers_and_rates": "The barrier is the largest rise in free energy along the path, from the separate reactants, their complex, or any intermediate that is reached before that rise's top. B3LYP-D4, with estimated thermal terms, judges which minima off the path are so reached. But where such a minimum seemed deep enough to raise the barrier, and its way in lay within about 30 kJ/mol of that top, ωB97M-V at 25 °C settles it for all methods. Every method's barrier is along the path that is lowest by ωB97M-V, which needn't be its own lowest. Rates are Eyring's, with no tunnelling or recrossing. The continuum is that of pure water at 25 °C at every temperature, which is a rough stand-in for a hot or concentrated bath, and its own entropy is counted in the energy. Bringing molecules together costs a gas's entropy here, so a barrier from the separate reactants probably grows too fast with temperature, by roughly 15 kJ/mol in 100 K, and these rates give no reliable activation energy."}, "known_errors": "These calculations missed their check against measurements, in every method. On 31 measured rates of molecules in water, ωB97M-V's barriers are 13 kJ/mol (17%) off on average, which is over a hundredfold in rate. It orders 49 of 53 clearly different pairs of molecules' rates rightly, but its differences are about as far off as the measured ones are large. Against 19 etch rates of Si, Ge and their compounds, each taken as one site's barrier, it's 27 kJ/mol (30%) off, and orders only 16 of 21 clear pairs rightly, so it doesn't predict selectivities. Its 22 activation energies are 30 kJ/mol (51%) too low on average. No molecule tested an oxidation, fluoride's attack on Si, or any bond of Si or Ge but Si–O, and nothing tested HfO₂, ZrO₂, a low-k film or any III–V compound but AlN. For Si–O bonds, ωB97M-V's barriers are 13 kJ/mol (19%) too high on average for four methylsiloxanes with H₃O⁺ and OH⁻, but 30 (30%) too low against six etch rates of silica. In our own tests, three new searches in place of the one, with an earlier and less thorough way of following them up, moved 102 barriers by 4 kJ/mol (6%) on average, 13 of them by over 10, and by at most 26. Converging and vibrating the structures again in a triple-zeta basis on every atom moved 21 smaller cases' barriers by 1.2 kJ/mol (1.4%) on average, and by at most 4. The forces leave out the grid's response. Adding it, on a finer grid, moved 34 structures' free energies by 0.3 kJ/mol on average (0.4% of a typical barrier), and by at most 3.", "separate_reactants": {"about": "The zero of every level is the cluster alone at 1 mol/L, and the etchant together with its waters at 1 mol/L, each in the continuum. That leaves out the coming together of H₃PO₄ and H₃O⁺ from a dilute bath, whose free energy is +10 kJ/mol by ωB97M-V at 1 mol/L, from three waters round each. The etchant's waters are arranged as in a further search, for forms with fewer hydrogen bonds, whose softer vibrations lower the free energy. ", "cluster": {"centre": "Si2", "centre's_charge": 2.09, "centre's_neighbours": [{"atoms": "Si2–O6", "group": "O(Si), which leaves", "length_ang": 1.59, "bond_order": 0.78, "charge": -1.02, "hydrogen_bonds_accepted": 0}, {"atoms": "Si2–F1", "group": "F", "length_ang": 1.597, "bond_order": 0.64, "charge": -0.58, "hydrogen_bonds_accepted": 0, "angle_from_the_leaving_atom": 109}, {"atoms": "Si2–F3", "group": "F", "length_ang": 1.596, "bond_order": 0.64, "charge": -0.58, "hydrogen_bonds_accepted": 0, "angle_from_the_leaving_atom": 109}, {"atoms": "Si2–O4", "group": "O(Si)", "length_ang": 1.589, "bond_order": 0.78, "charge": -1.02, "hydrogen_bonds_accepted": 0, "angle_from_the_leaving_atom": 115}], "highest_filled_eV": -11.351, "lowest_empty_eV": 0.655, "imaginary_modes_counted_as_real_per_cm": ["36i"]}, "etchant_with_its_waters": {"molecules": "H₄PO₄⁺ + 4 H₂O", "highest_filled_eV": -12.009, "imaginary_modes_counted_as_real_per_cm": ["22i"]}}, "mechanism": "associative: the centre takes a new group, and the bond breaks afterwards", "lowest_path_found": [{"point": "the reactants' complex", "molecules": "Si₃H₆O₂F₂ + H₃PO₄ + H₃O⁺ + 3 H₂O", "free_energy_at_25_C_kJ_per_mol": {"ωB97M-V": 37.6, "PBE0-D3(BJ)": 37.4, "r²SCAN-D4": 35.5, "LC-ωPBE-D3(BJ)": 40.4, "ωB97M-V in C-PCM": 56.8}, "energy_without_thermal_terms_by_ωB97M-V_kJ_per_mol": -53.7, "centre": "Si2", "centre's_charge": 2.06, "centre's_neighbours": [{"atoms": "Si2–O6", "group": "O(Si), which leaves", "length_ang": 1.587, "bond_order": 0.78, "charge": -1.01, "hydrogen_bonds_accepted": 0}, {"atoms": "Si2–F1", "group": "F", "length_ang": 1.599, "bond_order": 0.64, "charge": -0.58, "hydrogen_bonds_accepted": 0, "angle_from_the_leaving_atom": 108}, {"atoms": "Si2–F3", "group": "F", "length_ang": 1.596, "bond_order": 0.64, "charge": -0.57, "hydrogen_bonds_accepted": 0, "angle_from_the_leaving_atom": 110}, {"atoms": "Si2–O4", "group": "O(Si)", "length_ang": 1.594, "bond_order": 0.78, "charge": -1.01, "hydrogen_bonds_accepted": 0, "angle_from_the_leaving_atom": 116}], "imaginary_modes_counted_as_real_per_cm": ["19i"]}, {"point": "saddle 1", "what": "Between the two ends of its descents, Si2–O10 forms.", "unstable_mode_per_cm": "120i", "that_mode_mostly_changes": ["Si2–O10"], "free_energy_at_25_C_kJ_per_mol": {"ωB97M-V": 66.3, "PBE0-D3(BJ)": 70.6, "r²SCAN-D4": 66.3, "ωB97M-V in C-PCM": 103.5}, "energy_without_thermal_terms_by_ωB97M-V_kJ_per_mol": -35.1, "centre": "Si2", "centre's_charge": 2.0, "centre's_neighbours": [{"atoms": "Si2–O6", "group": "O(Si), which leaves", "length_ang": 1.616, "bond_order": 0.75, "charge": -1.01, "hydrogen_bonds_accepted": 0}, {"atoms": "Si2–F1", "group": "F", "length_ang": 1.612, "bond_order": 0.62, "charge": -0.57, "hydrogen_bonds_accepted": 0, "angle_from_the_leaving_atom": 118}, {"atoms": "Si2–F3", "group": "F", "length_ang": 1.637, "bond_order": 0.58, "charge": -0.61, "hydrogen_bonds_accepted": 0, "angle_from_the_leaving_atom": 99}, {"atoms": "Si2–O4", "group": "O(Si)", "length_ang": 1.616, "bond_order": 0.74, "charge": -1.01, "hydrogen_bonds_accepted": 0, "angle_from_the_leaving_atom": 121}, {"atoms": "Si2–O10", "group": "O(P)", "length_ang": 2.245, "bond_order": 0.21, "charge": -0.99, "hydrogen_bonds_accepted": 0, "angle_from_the_leaving_atom": 82}], "other_imaginary_modes_counted_as_real_per_cm": ["18i"]}, {"point": "intermediate 1", "what": "an adduct", "molecules": "Si₃H₉PO₆F₂ + H₃O⁺ + 3 H₂O", "free_energy_at_25_C_kJ_per_mol": {"ωB97M-V": 59.3, "PBE0-D3(BJ)": 58.5, "r²SCAN-D4": 52.9, "LC-ωPBE-D3(BJ)": 60.7, "ωB97M-V in C-PCM": 77.2}, "energy_without_thermal_terms_by_ωB97M-V_kJ_per_mol": -42.9, "centre": "Si2", "centre's_charge": 1.96, "centre's_neighbours": [{"atoms": "Si2–O6", "group": "O(Si), which leaves", "length_ang": 1.664, "bond_order": 0.67, "charge": -1.0, "hydrogen_bonds_accepted": 1}, {"atoms": "Si2–F1", "group": "F", "length_ang": 1.633, "bond_order": 0.61, "charge": -0.59, "hydrogen_bonds_accepted": 0, "angle_from_the_leaving_atom": 119}, {"atoms": "Si2–F3", "group": "F", "length_ang": 1.705, "bond_order": 0.5, "charge": -0.61, "hydrogen_bonds_accepted": 0, "angle_from_the_leaving_atom": 92}, {"atoms": "Si2–O4", "group": "O(Si)", "length_ang": 1.659, "bond_order": 0.68, "charge": -1.0, "hydrogen_bonds_accepted": 1, "angle_from_the_leaving_atom": 120}, {"atoms": "Si2–O12", "group": "O(P)", "length_ang": 1.802, "bond_order": 0.47, "charge": -0.96, "hydrogen_bonds_accepted": 0, "angle_from_the_leaving_atom": 90}]}, {"point": "saddle 2", "what": "Between the two ends of its descents, H30 moves from O14 to O4.", "unstable_mode_per_cm": "469i", "that_mode_mostly_changes": ["O4–H30", "O14–H30"], "free_energy_at_25_C_kJ_per_mol": {"ωB97M-V": 61.2, "PBE0-D3(BJ)": 55.7, "r²SCAN-D4": 52.8, "LC-ωPBE-D3(BJ)": 55.5, "ωB97M-V in C-PCM": 77.8}, "energy_without_thermal_terms_by_ωB97M-V_kJ_per_mol": -22.9, "note": "By ωB97M-V, with the thermal terms, it lies under a neighbouring minimum, and so is no barrier from that side.", "centre": "Si2", "centre's_charge": 1.98, "centre's_neighbours": [{"atoms": "Si2–O6", "group": "O(Si), which leaves", "length_ang": 1.639, "bond_order": 0.7, "charge": -1.01, "hydrogen_bonds_accepted": 0}, {"atoms": "Si2–F1", "group": "F", "length_ang": 1.622, "bond_order": 0.62, "charge": -0.58, "hydrogen_bonds_accepted": 0, "angle_from_the_leaving_atom": 125}, {"atoms": "Si2–F3", "group": "F", "length_ang": 1.707, "bond_order": 0.51, "charge": -0.6, "hydrogen_bonds_accepted": 1, "angle_from_the_leaving_atom": 92}, {"atoms": "Si2–O4", "group": "O(Si)", "length_ang": 1.796, "bond_order": 0.49, "charge": -0.91, "hydrogen_bonds_accepted": 1, "angle_from_the_leaving_atom": 89}, {"atoms": "Si2–O8", "group": "O(P)", "length_ang": 1.686, "bond_order": 0.6, "charge": -0.96, "hydrogen_bonds_accepted": 0, "angle_from_the_leaving_atom": 122}], "other_changing_bonds": [{"atoms": "O4–H30", "length_ang": 1.206, "bond_order": 0.41}, {"atoms": "O14–H30", "length_ang": 1.206, "bond_order": 0.42}]}, {"point": "intermediate 2", "what": "an adduct", "molecules": "Si₃H₁₀PO₆F₂⁺ + 4 H₂O", "free_energy_at_25_C_kJ_per_mol": {"ωB97M-V": 61.7, "PBE0-D3(BJ)": 58.6, "r²SCAN-D4": 56.9, "LC-ωPBE-D3(BJ)": 59.2, "ωB97M-V in C-PCM": 73.9}, "energy_without_thermal_terms_by_ωB97M-V_kJ_per_mol": -30.8, "note": "It's the same molecule as intermediate 3, but for its conformer and any protons away from the centre, with a like group named as the one that leaves. So no saddle need be crossed between them.", "centre": "Si2", "centre's_charge": 1.99, "centre's_neighbours": [{"atoms": "Si2–O6", "group": "O(Si), which leaves", "length_ang": 1.631, "bond_order": 0.71, "charge": -1.01, "hydrogen_bonds_accepted": 0}, {"atoms": "Si2–F1", "group": "F", "length_ang": 1.614, "bond_order": 0.63, "charge": -0.58, "hydrogen_bonds_accepted": 0, "angle_from_the_leaving_atom": 124}, {"atoms": "Si2–F3", "group": "F", "length_ang": 1.686, "bond_order": 0.53, "charge": -0.59, "hydrogen_bonds_accepted": 1, "angle_from_the_leaving_atom": 94}, {"atoms": "Si2–O4", "group": "OH(Si)", "length_ang": 1.858, "bond_order": 0.42, "charge": -0.84, "hydrogen_bonds_accepted": 0, "angle_from_the_leaving_atom": 86}, {"atoms": "Si2–O8", "group": "O(P)", "length_ang": 1.672, "bond_order": 0.61, "charge": -0.96, "hydrogen_bonds_accepted": 0, "angle_from_the_leaving_atom": 122}], "imaginary_modes_counted_as_real_per_cm": ["10i"]}, {"point": "intermediate 3", "what": "an adduct", "molecules": "Si₃H₉PO₆F₂ + H₃O⁺ + 3 H₂O", "energy_without_thermal_terms_by_ωB97M-V_kJ_per_mol": -28.2, "note": "It's the same molecule as intermediate 2, but for its conformer and any protons away from the centre, with a like group named as the one that leaves. So no saddle need be crossed between them.", "centre": "Si2", "centre's_charge": 1.99, "centre's_neighbours": [{"atoms": "Si2–O6", "group": "OH(Si), which leaves", "length_ang": 1.9, "bond_order": 0.39, "charge": -0.83, "hydrogen_bonds_accepted": 0}, {"atoms": "Si2–F1", "group": "F", "length_ang": 1.614, "bond_order": 0.63, "charge": -0.58, "hydrogen_bonds_accepted": 0, "angle_from_the_leaving_atom": 87}, {"atoms": "Si2–F3", "group": "F", "length_ang": 1.679, "bond_order": 0.54, "charge": -0.6, "hydrogen_bonds_accepted": 1, "angle_from_the_leaving_atom": 178}, {"atoms": "Si2–O4", "group": "O(Si)", "length_ang": 1.629, "bond_order": 0.71, "charge": -1.01, "hydrogen_bonds_accepted": 0, "angle_from_the_leaving_atom": 85}, {"atoms": "Si2–O12", "group": "O(P)", "length_ang": 1.66, "bond_order": 0.64, "charge": -0.97, "hydrogen_bonds_accepted": 0, "angle_from_the_leaving_atom": 89}]}, {"point": "saddle 3", "what": "Between the two ends of its descents, Si2–O6 breaks.", "unstable_mode_per_cm": "111i", "that_mode_mostly_changes": ["Si2–O6"], "free_energy_at_25_C_kJ_per_mol": {"ωB97M-V": 75.6, "PBE0-D3(BJ)": 75.6, "r²SCAN-D4": 74.2, "LC-ωPBE-D3(BJ)": 79.1, "ωB97M-V in C-PCM": 92.9}, "energy_without_thermal_terms_by_ωB97M-V_kJ_per_mol": -20.0, "centre": "Si2", "centre's_charge": 2.02, "centre's_neighbours": [{"atoms": "Si2–O6", "group": "OH(Si), which leaves", "length_ang": 2.254, "bond_order": 0.21, "charge": -0.86, "hydrogen_bonds_accepted": 0}, {"atoms": "Si2–F1", "group": "F", "length_ang": 1.6, "bond_order": 0.64, "charge": -0.56, "hydrogen_bonds_accepted": 0, "angle_from_the_leaving_atom": 80}, {"atoms": "Si2–F3", "group": "F", "length_ang": 1.64, "bond_order": 0.57, "charge": -0.58, "hydrogen_bonds_accepted": 1, "angle_from_the_leaving_atom": 176}, {"atoms": "Si2–O4", "group": "O(Si)", "length_ang": 1.599, "bond_order": 0.78, "charge": -1.01, "hydrogen_bonds_accepted": 0, "angle_from_the_leaving_atom": 84}, {"atoms": "Si2–O12", "group": "O(P)", "length_ang": 1.633, "bond_order": 0.68, "charge": -0.97, "hydrogen_bonds_accepted": 0, "angle_from_the_leaving_atom": 82}]}, {"point": "the products' complex", "molecules": "Si₂H₅PO₅F₂ + SiH₄O + H₃O⁺ + 3 H₂O", "free_energy_at_25_C_kJ_per_mol": {"ωB97M-V": 54.4, "PBE0-D3(BJ)": 50.1, "r²SCAN-D4": 50.9, "LC-ωPBE-D3(BJ)": 52.6, "ωB97M-V in C-PCM": 66.9}, "energy_without_thermal_terms_by_ωB97M-V_kJ_per_mol": -33.4, "centre": "Si2", "centre's_charge": 2.07, "centre's_neighbours": [{"atoms": "Si2–O6", "group": "OH(Si), which leaves", "length_ang": 3.481, "bond_order": 0, "charge": -0.87, "hydrogen_bonds_accepted": 1}, {"atoms": "Si2–F1", "group": "F", "length_ang": 1.588, "bond_order": 0.66, "charge": -0.56, "hydrogen_bonds_accepted": 0}, {"atoms": "Si2–F3", "group": "F", "length_ang": 1.589, "bond_order": 0.66, "charge": -0.56, "hydrogen_bonds_accepted": 0}, {"atoms": "Si2–O4", "group": "O(Si)", "length_ang": 1.581, "bond_order": 0.8, "charge": -1.01, "hydrogen_bonds_accepted": 0}, {"atoms": "Si2–O12", "group": "O(P)", "length_ang": 1.618, "bond_order": 0.71, "charge": -0.97, "hydrogen_bonds_accepted": 0}], "imaginary_modes_counted_as_real_per_cm": ["41i"]}], "barrier": {"at_25_C_kJ_per_mol": {"ωB97M-V": 75.6, "PBE0-D3(BJ)": 75.6, "r²SCAN-D4": 74.2, "LC-ωPBE-D3(BJ)": 79.1, "ωB97M-V in C-PCM": 103.5}, "range_over_the_methods_kJ_per_mol": 29.3, "that_range_as_percent_of_ωB97M-V's_barrier": 39, "by_ωB97M-V_it_runs": "from the separate reactants to saddle 3", "its_parts_by_ωB97M-V_kJ_per_mol": {"energy_in_a_vacuum": 3.4, "the_continuum": -23.3, "zero_point_energy": 21.8, "thermal_enthalpy": -9.4, "minus_T_times_entropy": 83.1}, "the_same_rise_by_the_structures'_B3LYP-D4_kJ_per_mol": 68.1, "the_same_rise_in_repeats_kJ_per_mol": {"ωB97M-V/def2-QZVPPD": 78.6, "ωB97M-V by Psi4": 76.2}}, "rates": [{"celsius": 25, "barrier_by_ωB97M-V_kJ_per_mol": 75.6, "log10_of_the_rate_per_second_with_1_mol_per_L_of_etchant_with_its_parts_together": {"ωB97M-V": -0.5, "PBE0-D3(BJ)": -0.5, "r²SCAN-D4": -0.2, "LC-ωPBE-D3(BJ)": -1.1, "ωB97M-V in C-PCM": -5.3}}, {"celsius": 80, "barrier_by_ωB97M-V_kJ_per_mol": 89.5, "log10_of_the_rate_per_second_with_1_mol_per_L_of_etchant_with_its_parts_together": {"ωB97M-V": -0.4, "PBE0-D3(BJ)": -0.4, "r²SCAN-D4": -0.2, "LC-ωPBE-D3(BJ)": -0.9, "ωB97M-V in C-PCM": -4.6}}, {"celsius": 160, "barrier_by_ωB97M-V_kJ_per_mol": 109.4, "log10_of_the_rate_per_second_with_1_mol_per_L_of_etchant_with_its_parts_together": {"ωB97M-V": -0.2, "PBE0-D3(BJ)": -0.2, "r²SCAN-D4": -0.1, "LC-ωPBE-D3(BJ)": -0.7, "ωB97M-V in C-PCM": -3.7}}], "net_reaction": {"about": "That bond's reaction with the neutral reagent, between separate molecules in the continuum with no explicit water, each at 1 mol/L but for water, which is pure. Against eight measured equilibria, ωB97M-V's net reactions are 28 kJ/mol (109%) too favourable for the four in which HF replaces a borate's OH, and 6 (47%) off on average for the rest.", "smiles": "F[Si](F)(O[SiH3])O[SiH3] + O=P(O)(O)O >> O=P(O)(O)O[Si](F)(F)O[SiH3] + O[SiH3]", "free_energy_at_25_C_kJ_per_mol": {"ωB97M-V": 22.4, "PBE0-D3(BJ)": 22.9, "r²SCAN-D4": 22.5, "LC-ωPBE-D3(BJ)": 22.6, "CCSD(T)": 23.3, "ωB97M-V in C-PCM": 24.5}, "energy_without_thermal_terms_by_ωB97M-V_kJ_per_mol": 15.6}, "other_saddles_or_held_points": {"about": "These are the structures' own B3LYP-D4 energies, with no thermal terms, above the reactants' complex. None is on the paths above.", "list": [{"between": ["intermediate 3", "intermediate 1"], "is_a_saddle": true, "energy_kJ_per_mol": 26.6, "changing_bonds_ang": ["O–H 1.14", "O–H 1.30"]}, {"between": ["the products' complex", "intermediate 1"], "is_a_saddle": true, "energy_kJ_per_mol": 54.3, "changing_bonds_ang": ["Si–O 1.89", "O–H 1.25", "O–H 1.18"]}]}, "starts_in_the_search": 10167, "series": ["Si–OSiH₃, with F or OSiH₃ on the centre, in which what changes is the number of OSiH₃ groups on the centre", "Si(OSiH₃)–OSiH₃, with OH or F on the centre, in which what changes is the number of F groups on the centre", "Si(OSiH₃)F₂–OSiH₃ with each etchant"], "structures_ang": {"the separate cluster": ["F 0.261 2.665 0.626", "Si -0.542 1.388 0.104", "F -1.991 1.951 -0.260", "O 0.155 0.840 -1.214", "Si 0.895 -0.224 -2.245", "O -0.681 0.331 1.283", "Si -0.407 -1.057 2.145", "H 0.279 -0.064 -3.579", "H 0.693 -1.600 -1.737", "H 2.336 0.105 -2.293", "H 0.588 -1.880 1.422", "H 0.105 -0.674 3.479", "H -1.691 -1.781 2.269"], "the reactants' complex": ["F 0.849 2.772 2.329", "Si 0.752 1.797 1.065", "F -0.552 0.929 1.372", "O 0.527 2.695 -0.232", "Si 0.938 3.091 -1.791", "O 2.040 0.870 1.045", "Si 3.459 0.203 0.517", "O 0.110 -0.112 -1.436", "P 0.273 -1.646 -1.264", "O 1.203 -1.915 -0.031", "O 1.173 -2.042 -2.499", "O -1.026 -2.382 -1.194", "O -2.292 -2.133 0.997", "O -2.266 0.719 -1.657", "O -0.027 -2.014 2.336", "O -3.330 0.242 0.855", "H -0.193 2.752 -2.679", "H 2.156 2.345 -2.179", "H 1.195 4.547 -1.824", "H 3.718 -1.023 1.299", "H 3.375 -0.086 -0.929", "H 4.534 1.192 0.765", "H -2.712 0.624 -0.783", "H 0.763 -1.935 0.869", "H 1.465 -2.970 -2.525", "H -2.734 -1.217 0.986", "H -1.850 -2.263 0.072", "H -1.512 -2.084 1.633", "H -2.304 1.664 -1.871", "H -0.865 0.236 -1.536", "H 0.108 -1.239 2.907", "H 0.208 -2.786 2.878", "H -2.899 0.844 1.485", "H -4.284 0.323 1.021"], "saddle 1": ["F -0.639 1.130 0.606", "Si -0.812 1.660 -0.907", "F -1.188 3.200 -0.495", "O -2.188 1.256 -1.650", "Si -2.907 -0.009 -2.441", "O 0.529 1.960 -1.760", "Si 1.567 1.199 -2.804", "O -0.987 -2.425 0.103", "P 0.210 -1.653 -0.588", "O -0.271 -0.468 -1.372", "O 1.289 -1.374 0.451", "O 0.825 -2.752 -1.554", "O 0.470 -1.105 2.877", "O 2.485 0.777 0.774", "O -2.016 -0.953 2.127", "O 1.581 1.271 3.174", "H -3.142 -1.150 -1.532", "H -4.216 0.513 -2.902", "H -2.117 -0.427 -3.620", "H 0.826 0.538 -3.900", "H 2.442 0.232 -2.109", "H 2.408 2.280 -3.371", "H -1.467 -1.907 0.804", "H 0.304 -2.932 -2.356", "H 0.842 -1.308 1.944", "H 0.829 -0.193 3.111", "H -2.228 -0.050 1.835", "H 2.005 -0.146 0.558", "H 3.450 0.647 0.757", "H 2.213 1.042 1.713", "H -2.766 -1.251 2.668", "H -0.530 -1.018 2.734", "H 0.980 2.034 3.228", "H 2.220 1.381 3.898"], "intermediate 1": ["F -0.246 0.993 -2.763", "Si -0.125 -0.231 -1.689", "F -0.046 -1.331 -2.989", "O 1.358 -0.712 -1.122", "Si 2.422 -1.861 -1.704", "O -1.508 -0.943 -1.100", "Si -2.474 -2.136 -1.765", "O -1.885 2.800 -1.015", "P -0.850 2.286 0.046", "O 0.157 3.414 0.291", "O -1.694 2.050 1.327", "O -0.176 0.993 -0.367", "O -1.983 -0.520 1.570", "O 0.210 -0.835 2.855", "O 2.049 0.096 1.412", "O 2.199 2.827 1.560", "H 2.889 -1.502 -3.061", "H 1.797 -3.202 -1.705", "H 3.563 -1.844 -0.760", "H -2.972 -1.719 -3.094", "H -1.741 -3.418 -1.860", "H -3.607 -2.280 -0.824", "H -1.523 3.077 -1.877", "H 1.041 3.181 0.856", "H -1.924 1.079 1.505", "H -2.789 -0.952 1.897", "H -1.876 -0.766 0.617", "H 0.383 -1.777 3.034", "H 0.987 -0.463 2.253", "H -0.681 -0.764 2.348", "H 1.817 -0.127 0.474", "H 2.894 -0.347 1.595", "H 2.127 3.098 2.490", "H 2.207 1.836 1.567"], "saddle 2": ["F -2.913 0.005 0.540", "Si -1.331 -0.318 0.695", "F -1.427 0.065 2.356", "O -1.261 -0.709 -1.057", "Si -0.812 -2.189 -1.727", "O -0.708 -1.801 1.008", "Si -0.204 -2.693 2.311", "O -0.349 1.029 0.445", "P 1.087 1.488 0.116", "O 1.011 2.848 -0.609", "O 1.874 1.683 1.416", "O 1.793 0.484 -0.812", "O 2.920 -1.554 0.128", "O -1.995 0.987 -2.607", "O -0.120 2.877 -2.928", "O 0.650 1.393 3.558", "H 0.596 -2.509 -1.430", "H -0.980 -1.985 -3.184", "H -1.713 -3.264 -1.265", "H 0.317 -3.967 1.768", "H -1.338 -2.958 3.225", "H 0.872 -1.973 3.031", "H -1.310 1.704 -2.729", "H 0.582 2.875 -1.534", "H 1.359 1.597 2.347", "H 2.232 -0.372 -0.399", "H 2.965 -1.535 1.099", "H 2.433 -2.366 -0.090", "H -2.802 1.418 -2.276", "H -1.624 0.154 -1.817", "H -0.493 3.745 -3.156", "H 0.495 2.660 -3.650", "H 0.373 2.238 3.947", "H -0.177 0.942 3.282"], "intermediate 2": ["F -2.622 0.661 0.364", "Si -1.311 -0.192 0.765", "F -1.517 0.171 2.398", "O -1.102 -0.589 -1.038", "Si -1.015 -2.153 -1.717", "O -1.309 -1.805 1.004", "Si -1.355 -2.895 2.258", "O 0.100 0.703 0.697", "P 1.641 0.665 0.566", "O 2.076 2.102 0.191", "O 2.271 0.256 1.903", "O 2.107 -0.363 -0.469", "O 1.895 0.183 -2.879", "O -0.561 1.358 -2.560", "O 0.310 3.480 -1.072", "O 0.814 0.511 3.920", "H 0.154 -2.873 -1.184", "H -0.849 -1.881 -3.161", "H -2.280 -2.865 -1.462", "H -1.225 -4.235 1.647", "H -2.643 -2.781 2.978", "H -0.228 -2.639 3.183", "H -0.342 2.183 -2.060", "H 1.397 2.680 -0.312", "H 0.943 -0.217 4.550", "H 1.850 -0.616 -3.428", "H 2.020 -0.140 -1.512", "H 1.011 0.615 -2.956", "H -1.220 1.597 -3.231", "H -0.937 0.219 -1.669", "H -0.337 3.875 -0.464", "H 0.667 4.221 -1.590", "H 1.687 0.370 2.777", "H -0.091 0.394 3.566"], "intermediate 3": ["F -0.302 2.471 -1.204", "Si 0.232 1.256 -0.286", "F 1.834 1.603 -0.651", "O 0.434 1.366 1.326", "Si 1.495 1.867 2.498", "O -1.590 0.923 0.137", "Si -2.255 0.823 1.706", "O 1.718 -2.213 -1.321", "P 0.289 -1.745 -0.889", "O 0.081 -2.035 0.623", "O -0.751 -2.423 -1.713", "O 0.271 -0.194 -1.093", "O 2.095 -1.511 2.078", "O 3.484 -0.643 -0.176", "O -2.336 -1.296 -3.226", "O -3.184 0.799 -1.928", "H 1.068 1.233 3.763", "H 2.880 1.481 2.160", "H 1.401 3.342 2.614", "H -2.109 2.120 2.392", "H -3.681 0.526 1.450", "H -1.613 -0.275 2.446", "H 2.476 -1.665 -0.932", "H 2.751 -1.207 1.410", "H -2.680 -0.461 -2.762", "H 0.888 -1.850 1.250", "H -2.229 0.869 -0.648", "H 2.484 -2.299 2.488", "H 3.173 0.261 -0.379", "H 4.429 -0.666 -0.392", "H -1.629 -1.772 -2.581", "H -1.879 -1.017 -4.040", "H -4.121 0.710 -1.679", "H -3.128 1.623 -2.442"], "saddle 3": ["F -0.870 1.627 1.830", "Si 0.207 0.661 1.147", "F 1.512 1.620 1.404", "O 0.694 -0.651 1.922", "Si 0.193 -2.065 2.640", "O -1.677 -0.532 0.820", "Si -3.228 -0.147 1.329", "O -0.130 -0.312 -2.724", "P 0.950 0.335 -1.801", "O 1.576 1.518 -2.441", "O 2.026 -0.724 -1.412", "O 0.178 0.714 -0.484", "O 1.098 3.927 -1.890", "O -1.326 -2.126 -1.280", "O 1.191 -3.166 -1.035", "O 1.626 4.277 0.537", "H 1.338 -2.535 3.450", "H -0.974 -1.805 3.510", "H -0.138 -3.066 1.605", "H -4.114 -1.270 0.944", "H -3.190 0.015 2.797", "H -3.687 1.104 0.684", "H -0.689 -1.028 -2.275", "H 1.270 2.929 -2.117", "H 1.720 -1.677 -1.243", "H 0.151 4.109 -2.027", "H -1.591 -1.156 0.042", "H 1.320 4.086 -0.873", "H -0.540 -2.705 -1.134", "H -2.049 -2.694 -1.591", "H 1.479 -3.585 -0.207", "H 1.491 -3.759 -1.744", "H 1.684 3.393 0.950", "H 2.497 4.686 0.668"], "the products' complex": ["F -0.412 0.700 1.977", "Si 0.815 0.791 0.972", "F 1.587 2.122 1.368", "O 1.738 -0.483 1.120", "Si 3.118 -1.405 0.987", "O -1.088 -1.998 0.127", "Si -0.578 -3.133 1.235", "O -1.240 0.956 -2.553", "P 0.049 0.474 -1.996", "O 1.263 0.982 -2.811", "O 0.201 -1.075 -1.892", "O 0.216 1.022 -0.514", "O 3.413 0.819 -1.445", "O -3.216 -0.429 0.688", "O -1.921 3.588 0.528", "O -2.995 1.691 -0.833", "H 3.033 -2.438 2.041", "H 3.146 -2.031 -0.349", "H 4.298 -0.543 1.208", "H 0.714 -3.635 0.720", "H -0.404 -2.514 2.570", "H -1.559 -4.241 1.329", "H -2.323 1.416 -1.552", "H 3.794 1.690 -1.248", "H -0.339 -1.510 -1.145", "H 2.172 0.910 -2.335", "H -1.893 -1.448 0.323", "H 4.136 0.308 -1.844", "H -3.177 -0.186 1.629", "H -4.069 -0.880 0.575", "H -1.759 3.333 1.451", "H -1.046 3.819 0.175", "H -3.113 0.889 -0.228", "H -2.561 2.439 -0.279"]}, "run_times": ["search by a learned potential (OrbMol-v2) plus a model of solvation (34 atoms): 1,163 s on 32 vCPUs (AMD EPYC).", "convergence of saddles, with the descents to their ends, by B3LYP-D4 in C-PCM water, in PySCF, 6 runs (34 atoms): 1,105 to 3,315 s each on 16 vCPUs (AMD EPYC, Intel Xeon).", "relaxation of the lowest candidates by B3LYP-D4 in C-PCM water, in PySCF, 6 runs (34 atoms): 684 to 861 s each on 16 vCPUs (AMD EPYC, Intel Xeon).", "vibrations by B3LYP-D4 in C-PCM water, in PySCF, 9 runs (34 atoms): 1,269 to 2,701 s each on 32 vCPUs (AMD EPYC, Intel Xeon).", "def2-TZVPD single points in PySCF, in four functionals in SMD water, and in ωB97M-V also in C-PCM and a vacuum, 10 runs (34 atoms): 1,043 to 1,474 s each on 8 vCPUs (AMD EPYC, Intel Xeon).", "search by a learned potential (OrbMol-v2) plus a model of solvation, 4 runs (13 to 21 atoms): 125 to 1,065 s each on 16 vCPUs (AMD EPYC, Intel Xeon).", "relaxation of the lowest candidates by B3LYP-D4 in C-PCM water, in PySCF, 3 runs (6 to 13 atoms): 17 to 272 s each on 4 vCPUs (AMD EPYC).", "vibrations by B3LYP-D4 in C-PCM water, in PySCF, 4 runs (13 to 21 atoms): 110 to 357 s each on 16 vCPUs (AMD EPYC, Intel Xeon).", "relaxation of the lowest candidates by B3LYP-D4 in C-PCM water, in PySCF, 3 runs (15 to 21 atoms): 169 to 338 s each on 8 vCPUs (AMD EPYC).", "def2-TZVPD single points in PySCF, in four functionals in SMD water, and in ωB97M-V also in C-PCM and a vacuum, 6 runs (6 to 21 atoms): 39 to 501 s each on 4 vCPUs (AMD EPYC, Intel Xeon).", "search by a learned potential (OrbMol-v2) plus a model of solvation, 2 runs (6 to 8 atoms): 18 to 161 s each on 4 vCPUs (AMD EPYC).", "vibrations by B3LYP-D4 in C-PCM water, in PySCF, 2 runs (6 to 8 atoms): 21 to 79 s each on 4 vCPUs (AMD EPYC).", "ωB97M-V/def2-QZVPPD single point in SMD water, in PySCF, 8 runs (34 atoms): 364 to 587 s each on 32 vCPUs (AMD EPYC, Intel Xeon).", "ωB97M-V/def2-QZVPPD single point in SMD water, in PySCF (13 atoms): 117 s on 4 vCPUs (AMD EPYC).", "ωB97M-V/def2-QZVPPD single point in SMD water, in PySCF (21 atoms): 204 s on 8 vCPUs (AMD EPYC)."]}